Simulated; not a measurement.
{"formula": "AuSe2", "space_group": "P2_1/m", "property": "band gap", "method": {"name": "HSE06, without phonons or spin–orbit coupling, but for the values that name the coupling", "program": "our DFT code", "known_error": "In our tests HSE06 closed several narrow gaps, of up to 0.3 eV, and an optical one of 0.75 eV. A zero can also be false where the real crystal has a lower symmetry."}, "notes": ["The calculation keeps the crystal's symmetry, so it could miss a gap that needs orbitals or charges to order, or atoms to pair."], "values": {"band_gap_eV": 0.0, "band_gap_with_spin_orbit_eV": 0.0}, "structure": {"cell": {"a": 4.458, "b": 7.817, "c": 8.273, "beta": 92.15}, "sites": [["Au", "2a", 0, 0, 0], ["Au", "2e", 0.409, 0.25, 0.6476], ["Se", "2e", 0.3335, 0.25, 0.9436], ["Se", "2e", 0.4149, 0.25, 0.3482], ["Se", "4f", 0.081, 0.0074, 0.3003]], "relaxed_in": "r²SCAN", "starting_structure": "a calculated one, made by putting other elements into a structure from the Materials Project or the Crystallography Open Database and relaxing it with the learned potential PET-OMat"}, "ground_state": {"method": "r²SCAN", "program": "our DFT code", "energy_above_hull_meV_per_atom": 30, "band_gap_eV": 0.0, "band_gap_with_spin_orbit_eV": 0.0, "magnetic_order": "none"}, "repeats": [{"of": "relaxation and ground state", "report": ["VASP relaxed AuSe₂ again in r²SCAN, from our DFT code's structure but with its own starting spins, with VASP's own PAW files and energies of the elements. Our DFT code's values are in brackets.", "It has space group P2_1/m, with a = 4.462 Å (4.458 Å), b = 7.815 Å (7.817 Å), c = 8.272 Å (8.273 Å), β = 92.12° (92.15°), and no atom shifted by more than 0.006 Å within the cell.", "Formation energy: −0.057 eV per atom (−0.058).", "Volume: 24.02 Å³ per atom (24.01).", "Gap in HSE06: 0.00 eV (0.00).", "Gap in r²SCAN: 0.00 eV (0.00).", "For the gap, VASP ran HSE06 on a coarse k-mesh. Its gap is corrected by the change in our DFT code's from that mesh to the ground state's, which is −0.07 eV."], "run_times": {"this_calculation": ["The learned potential PET-OMat, finite-difference Hessian to precondition DFT's relaxation, 2 runs (12 atoms): 9 s each on 4 vCPUs (Intel Xeon).", "Our DFT code, HSE06 single point with band energies (12 atoms, 4 k-points, bands at 2 k-points): 12 s on 16 vCPUs (AMD EPYC)."]}}], "notes_on_the_results": {"notes": ["The bands touch, cross or nearly do, so any gap is under 0.05 eV.", "The band edges aren't followed once the gap has closed, so how far the bands overlap or have crossed is unknown.", "When HSE06 is made self-consistent with spin–orbit coupling, any gap is still under 0.05 eV."]}, "run_times": {"this_property": ["Our DFT code, HSE06 single point with band energies (12 atoms, 54 k-points, bands at 7 k-points): 75 s on 16 vCPUs (AMD EPYC).", "Our DFT code, HSE06+SOC single point with band energies (12 atoms, 54 k-points, bands at 1 k-point): 9.3 min on 16 vCPUs (AMD EPYC).", "Together these used 2.8 vCPU-hours."]}}